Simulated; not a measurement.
{"material": "amorphous Hf₈₀Fe₂₀", "nominal_atomic_percent": {"Fe": 20.0, "Hf": 80.0}, "how_its_cells_were_made": "The learned potential PET-OMat-S 1.0 cooled 6 melts of about 100 atoms (starting temperature 2300 to 2500 K) at 18 to 20 K/ps, with its pressure corrected to DFT's, to 45% of their starting temperature, and then to 300 K in a few ps. VASP, in r²SCAN at one k-point, with collinear spin from a ferromagnetic start, then relaxed each glass's atoms and volume at 0 K. So fast a quench leaves more disorder than a real glass has, and the composition may really crystallise or unmix.", "cell": "Number 1 of 6. One cell's values scatter about the glass's.", "atoms_in_the_cell": {"Fe": 20, "Hf": 80}, "structure": {"method": "A learned potential's quench, relaxed in r²SCAN by VASP.", "cubic_cell_side_angstrom": 12.596, "positions_angstrom": {"Fe": [[2.94, 1.67, 11.89], [8.75, 4.32, 6.11], [0.35, 6.54, 7.82], [4.57, 5.69, 2.23], [4.3, 10.79, 5.25], [4.99, 5.76, 6.44], [0.75, 3.27, 0.58], [11.86, 12.02, 2.12], [9.07, 10.56, 8.15], [0.77, 8.35, 9.79], [8.55, 10.72, 3.91], [8.37, 2.65, 10.61], [5.64, 1.47, 8.16], [10.63, 6.38, 12.36], [2.15, 3.54, 6.22], [7.4, 8.93, 7.59], [3.36, 5.85, 0.15], [7.27, 9.87, 0.01], [7.56, 1.5, 6.67], [5.08, 5.01, 10.45]], "Hf": [[5.7, 2.56, 10.81], [5.01, 7.41, 11.51], [2.05, 9.03, 4.55], [4.89, 0.7, 0.65], [11.09, 3.93, 11.98], [11.36, 8.97, 8.46], [5.27, 12.25, 10.34], [9.48, 8.86, 6.06], [11.39, 0.7, 4.32], [6.28, 0.17, 4.81], [0.83, 11.05, 9.32], [8.33, 7.79, 12.31], [5.92, 7.91, 1.67], [9.45, 10.68, 10.57], [0.81, 10.11, 1.73], [5.95, 4.81, 0.33], [12.13, 11.08, 6.48], [6.13, 11.39, 7.45], [7.59, 12.45, 12.29], [4.75, 10.2, 12.52], [3.75, 0.95, 3.35], [7.36, 6.61, 6.25], [4.14, 4.08, 8.18], [4.49, 7.26, 4.35], [11.85, 6.18, 10.01], [2.88, 7.79, 1.78], [0.77, 6.01, 0.12], [10.38, 3.25, 9.17], [4.7, 8.57, 7.02], [12.13, 11.53, 12.02], [10.17, 2.24, 6.52], [1.98, 8.78, 11.8], [9.08, 3.11, 3.81], [9.07, 5.51, 1.54], [9.86, 6.02, 4.39], [2.31, 6.16, 6.28], [11.04, 0.19, 8.67], [1.24, 2.58, 3.8], [9.01, 7.72, 9.44], [6.72, 9.61, 9.99], [7.41, 3.79, 8.34], [6.17, 2.61, 2.67], [0.46, 1.74, 10.91], [12.2, 7.52, 5.42], [6.83, 5.5, 3.47], [9.03, 11.95, 6.06], [2.98, 1.41, 9.19], [3.95, 4.18, 4.3], [1.65, 8.93, 7.46], [8.68, 0.44, 2.73], [12.29, 4.38, 5.57], [2.69, 6.67, 9.51], [1.44, 5.7, 3.33], [3.18, 3.39, 1.49], [1.45, 11.94, 4.37], [3.92, 1.63, 6.21], [3.71, 9.7, 9.63], [8.63, 8.38, 2.92], [10.28, 5.89, 7.38], [11.69, 4.43, 2.36], [11.44, 8.64, 11.62], [6.62, 11.05, 2.23], [8.08, 0.6, 9.05], [9.73, 10.66, 1.09], [11.12, 1.7, 1.48], [2.71, 4.01, 11.04], [11.55, 7.49, 2.08], [8.3, 5.11, 10.88], [1.47, 0.69, 1.45], [0.78, 1.33, 6.81], [6.41, 3.51, 5.68], [3.72, 10.54, 2.72], [8.34, 2.77, 0.54], [0.86, 3.99, 8.41], [2.96, 11.6, 7.21], [6.57, 9.52, 4.92], [2.52, 11.85, 11.62], [11.1, 10.15, 3.82], [10.13, 1.05, 11.4], [6.04, 6.57, 8.89]]}}, "density": {"method": "The volume that VASP's r²SCAN gave after the learned potential's quench.", "known_error": "Against 31 measured amorphous metals it was 3% high on average, and its root-mean-square error in a change was 9%.", "g_per_cm3": 12.8}}